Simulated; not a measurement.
{"formula": "BiGeTe3", "space_group": "P-31m", "property": "point defect", "of": {"defect": "Br on Te's site"}, "method": {"name": "DD-RSH-CAM supercell at one k-point, with the atoms held where r²SCAN+rVV10 left them after a search in PBEsol, and corrected for its size", "program": "VASP 6.6.1, with our DFT code for the band gap and the permittivities, and pydefect 0.10.1 for the correction", "known_error": "Seventeen donors' levels were 0.19 eV from measured ones on average, but the six deeper than 0.1 eV were 0.4 off and the worst 1.7."}, "notes": ["Those differ slightly, which adds to the error of any difference between the runs, and can by itself fail a check.", "Charges from +1 to −1 were calculated, in a supercell of 50 atoms whose images lie 10.3 Å apart. There, at one mean-value k-point, away from Γ, VASP relaxed twelve defect structures with PBEsol, and then, with r²SCAN+rVV10, the best at each charge that the defect held. A relaxation stops, often at its first step in the second functional, once it is predicted to gain under 4 meV more in the first or 8 meV in the second, and that gain is counted. One that runs out of steps may have up to 50 meV left. The size correction (after Kumagai and Oba) uses a static permittivity of 11 to 36 by axis, from our DFT code's perturbation theory with r²SCAN. That functional gives this crystal a direct gap of only 0.54 eV, so the permittivity is a rough one, from a coarse k-mesh that avoids the points of high symmetry.", "Only the nearest neighbours are listed, so longer bonds may be left out.", "The remaining notes are on the crystal's structure and ground state.", "Without spin–orbit coupling, the gap in r²SCAN+rVV10 of a compound of Pb, Bi or Po can be far wider than the real one, as it is in PbTe and Bi₂Te₃.", "With spin–orbit coupling a gap in r²SCAN+rVV10 is usually too narrow, so it needn't be nearer the real one than the gap without."], "caution": "Some of these results are doubtful; see the notes after them.", "values": {"host_band_gap_eV": 0.72}, "structure": {"cell": {"a": 7.359, "c": 7.258}, "sites": [["Bi", "2c", "1/3", "2/3", 0], ["Ge", "2e", 0, 0, 0.1661], ["Te", "6k", 0.3349, 0, 0.277]], "relaxed_in": "r²SCAN+rVV10", "starting_structure": "a calculated one, made by putting other elements into a structure from the Materials Project or the Crystallography Open Database and relaxing it with the learned potential PET-OMat"}, "ground_state": {"method": "r²SCAN+rVV10", "program": "our DFT code", "energy_above_hull_meV_per_atom": 0, "magnetic_order": "none"}, "notes_on_the_results": {"notes": ["VASP then ran DD-RSH-CAM on four of the defect's structures and on the perfect cell, with the atoms held. Those are the states that were stable in r²SCAN or might become so, and the hybrid hasn't tested any other charge. The valence-band top is the perfect cell's highest level, moved by r²SCAN's step from its k-point to the true top, and the gap of 0.7 eV is DD-RSH-CAM's by our DFT code. Spin–orbit coupling is left out, and may narrow that gap by up to about 1 eV. DD-RSH-CAM's share of exact exchange falls from 100% at short range to 7% at long range, which is the inverse of the crystal's electronic permittivity, and is half way between at 0.4 Å.", "As the Fermi level rises through the gap, the defect's charge seems to go from +1 to −1. (+1/−1) isn't settled: at a charge of 0, not every starting structure settled in the search for a distortion that traps its electron. Whatever that state's energy, the charges +1 and −1 cross 0.52 eV above the valence-band top and 0.19 eV below the conduction-band bottom, so the donor level is at least that deep. The charge of −1 may not be stable at all, since the state at a charge of 0 may lie lower.", "Counting from the valence-band top, the study from r²SCAN+rVV10's energies, in HSE06's gap of 0.7 eV, has (+1/−1) at 0.44 eV. That puts (+1/−1) 0.31 eV below HSE06's conduction-band bottom.", "At a charge of +1, it has 1 Ge at 2.47 Å, where Te had 1 Ge at 2.59 Å, and lies 0.3 Å off the site. At a charge of −1, it has 2 Bi at 3.00 Å and 1 Ge at 2.99 Å, where Te had 1 Ge at 2.59 Å and 2 Bi at 3.17 Å, and lies 0.6 Å off the site, and 2 Ge atoms have moved 0.8 to 0.9 Å off their sites.", "Not every starting structure settled in the search for a distortion that traps an electron at a charge of +1, so a lower state at a charge of 0 may have been missed.", "These further numbers aren't settled. By DD-RSH-CAM's own states, at +1, 0 and −1, (+1/0) lies 0.11 eV inside the conduction band."]}, "run_times": {"this_property": ["Our DFT code, r²SCAN DFPT permittivity and Born charges with their ground state (10 atoms, 5×5×5 k-mesh, further k-points of its own for the field's response): 67 s on 16 vCPUs (AMD EPYC).", "Our DFT code, RPA@r²SCAN dielectric matrix at one q-point with its ground state (10 atoms, 3 k-points, 1,420 empty bands, 150 eV screening cutoff): 51 s on 16 vCPUs (Intel Xeon).", "Our DFT code, DD-RSH-CAM single point (10 atoms, 4×4×4 k-mesh): 1.8 min on 16 vCPUs (Intel Xeon).", "Our DFT code, DD-RSH-CAM's screened stand-in single point with band energies (10 atoms, 4×4×4 k-mesh, bands at 1 k-point): 1.8 min on 16 vCPUs (Intel Xeon).", "Our DFT code, r²SCAN single point, 2 runs (10 atoms): 6 s (36 k-points) and 9 s (5×5×5 k-mesh) on 4 vCPUs (AMD EPYC).", "Our DFT code, r²SCAN single point with band energies (10 atoms, 81 k-points, bands at 66 k-points): 9 s on 16 vCPUs (AMD EPYC).", "Our DFT code, r²SCAN single point with band energies, 2 runs (10 atoms, 81 k-points): 10 s (bands at 22 k-points) and 10 s (bands at 21 k-points) on 4 vCPUs (AMD EPYC).", "Our DFT code, HSE06 single point with band energies (10 atoms, 4×4×4 k-mesh, bands at 1 k-point): 49 s on 16 vCPUs (AMD EPYC).", "Our DFT code, r²SCAN single point with band energies (10 atoms, 4×4×4 k-mesh, bands at 4 k-points): 7 s on 4 vCPUs (Intel Xeon Platinum 8488C).", "Our DFT code, r²SCAN DFPT permittivity and Born charges with their ground state (10 atoms, 3×3×3 k-mesh): 6.8 min on 4 vCPUs (Intel Xeon 6975P-C).", "Our DFT code, r²SCAN DFPT Γ-point phonons with their ground state (10 atoms, 3×3×3 k-mesh): 20 min on 4 vCPUs (AMD EPYC 9R45).", "pydefect, finite-size charge corrections, 20 runs: 2 to 3 s each on 4 vCPUs (AMD EPYC), summing to 47 s.", "Its runs, timed or not, include those on the perfect crystal, and the semilocal search for the defect's structures."]}}